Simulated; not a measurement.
{"formula": "BaCaPd2P2", "space_group": "P-3m1", "property": "orbital make-up of the electronic states", "method": {"name": "r²SCAN, with Löwdin's projections of the states", "program": "our DFT code", "known_error": "In our tests on 61 crystals, our DFT code and VASP agreed within 0.05 eV on a centre and 1 point on a share nine times in ten, but another choice of orbitals often changes a share by 10 to 60% of itself, and typically moves a centre by 0.1 eV, or by 0.3 for an early metal's d and 0.7 for a metal's p."}, "notes": ["Our DFT code projects the states on free atoms' orbitals, made orthogonal by Löwdin's method, and our own script averages over energy, so counts and shares are approximate.", "A shell's centre is the mean energy of the middle 80% of its filled states, over all its element's atoms, and its marks are the means around their 10% and 90% points. Its count includes its share of the bonds, so a formally empty shell has one too.", "Energies are from the Fermi level, and states are counted down to −12 eV, or −17 for Ba 5p and P 3p. A shell may have gaps between its marks, so its centre is a mean and needn't be a level. Weight in a distant band can pull a mark far out, and the centre too.", "Densities of states are of both spins, and are converged to about 5%, except beside narrow peaks and in dips. Those at the Fermi level are averaged over about 0.1 eV, so beside a steep edge they take in its tail.", "The rest of the states lies in shells that aren't named, such as most elements' outer s, or in no orbital, as between the atoms. Most metals' empty p shells aren't projected on, so their neighbours' counts and shares take in part of that weight.", "The empty d shells of Ba and Ca are projected on for the shares, and not for the counts.", "The d shells of Ba and Ca are wide enough to take in part of the neighbours' states, so their weight at the Fermi level can be too high.", "These states are calculated without spin–orbit coupling, which would split Ba 5p."], "structure": {"cell": {"a": 4.138, "c": 8.922}, "sites": [["Ba", "1a", 0, 0, 0], ["Ca", "1b", 0, 0, 0.5], ["Pd", "2d", "1/3", "2/3", 0.273], ["P", "2d", "1/3", "2/3", 0.7301]], "relaxed_in": "r²SCAN", "starting_structure": "a calculated one from the Alexandria database"}, "values": {"filled_shells": {"Ba 5p": {"electrons_per_atom": 6.0, "centre_eV": -13.22, "lower_mark_eV": -13.6, "upper_mark_eV": -12.2}, "Pd 4d": {"electrons_per_atom": 9.4, "centre_eV": -3.08, "lower_mark_eV": -4.7, "upper_mark_eV": -1.3}, "P 3p": {"electrons_per_atom": 4.3, "centre_eV": -2.65, "lower_mark_eV": -4.9, "upper_mark_eV": -0.3}}, "states_at_the_fermi_level_per_eV_per_atom": 0.58, "mean_states_per_eV_per_atom_in_ranges_from_the_fermi_level": {"−1.5 to 0 eV": 0.72, "−0.3 to 0 eV": 0.84, "0 to 0.3 eV": 0.32, "0 to 1.5 eV": 0.25}, "shares_at_the_fermi_level_percent": {"P 3p": 49, "Pd 4d": 30, "Ba 5d": 7, "Ca 3d": 7, "the rest": 6}, "states_at_the_fermi_level_per_eV_per_atom_of_its_element": {"Ba 5d": 0.25, "Ca 3d": 0.25, "Pd 4d": 0.52, "P 3p": 0.85}}, "ground_state": {"method": "r²SCAN", "program": "our DFT code", "energy_above_hull_meV_per_atom": 29, "magnetic_order": "none"}, "notes_on_the_results": {"notes": ["Within 1.5 eV of the Fermi level the density of states, per eV and atom and averaged over about 0.1 eV, is highest (1.01) at −0.55 eV. It stays above half of that from −0.72 to +0.03 eV. Within 1.5 eV of the Fermi level it is lowest (0.17) at +0.90 eV."]}, "run_times": {"this_property": ["Our DFT code, r²SCAN single point with density of states, 2 runs (6 atoms, 400 k-points, 2,592-point k-mesh for the density of states): 8 to 13 s each on 16 vCPUs (AMD EPYC).", "Of these, the runs added for the analysis of the shells (methods run: r²SCAN) used 3.5 vCPU-minutes.", "Of these, the runs added for the analysis of the Fermi level (methods run: r²SCAN) used 2.1 vCPU-minutes.", "A calculation may also rest on runs that weren't added for it."]}}